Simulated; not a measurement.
{"formula": "SrLaZnRuO6", "space_group": "Pc", "property": "Mössbauer parameters", "of": {"nucleus": "99Ru"}, "method": {"name": "r²SCAN", "program": "dft", "known_error": "In our tests its isomer shifts missed 11 measured ones by 0.06 mm/s on average, of a range of 1.9."}, "notes": ["The parameters are for atoms at rest. Velocities are for the γ ray of 89.4 keV. The coupling is eQVzz, for the excited level's tabulated quadrupole moment Q of +231 mb (Stone, IAEA, INDC(NDS)-0833, 2021).", "The hyperfine field rests on the calculated magnetic order, leaves out its orbital and dipolar parts, which can be as large, and isn't given as a value. In our tests on two oxides, with parallel spins, it was 0.9 and 2.9 times the measured one.", "The isomer shift is against Ru metal, from the density at the nucleus by a straight line that is fitted to the measured shifts of 11 sites. Four of those are complex ions, which we calculated in salts of our own choice. We haven't compared this nucleus's calculated couplings with measured ones.", "The gradients are those of the magnetic state, whose order, uneven filling of the orbitals or slight distortion can give a site a gradient or an asymmetry that the structure's symmetry forbids.", "The gradient at Ru depends on how its open d shell is filled, which spin–orbit coupling, left out here, can change. In our tests on four salts of Fe with nearly degenerate d orbitals, the splittings were mostly 1.6 to 3 times too large.", "The remaining notes are on the crystal's structure and ground state.", "r²SCAN can choose the wrong magnetic order, or give one to a crystal that really has none."], "caution": "The crystal's structure or ground state is in some doubt; see the notes after the results.", "values": {"sites": {"Ru": {"isomer_shift_mm_per_s": 0.04, "quadrupole_coupling_mm_per_s": -0.04, "Vzz_1e21_V_per_m2": -0.49, "asymmetry": 0.4, "Vzz_axis": "at 55° to its shortest bond (to O)", "contact_hyperfine_field_T": null}}}, "structure": {"cell": {"a": 5.588, "b": 5.617, "c": 9.661, "beta": 125.26}, "sites": [["Sr", "2a", 0, 0.2193, 0], ["La", "2a", 0.4882, 0.2883, 0.5012], ["Zn", "2a", 0.7449, 0.2446, 0.2506], ["Ru", "2a", 0.2448, 0.2488, 0.75], ["O", "2a", 0.0073, 0.4623, 0.7838], ["O", "2a", 0.0833, 0.0323, 0.2892], ["O", "2a", 0.42, 0.4791, 0.2128], ["O", "2a", 0.4849, 0.0457, 0.7101], ["O", "2a", 0.5497, 0.2673, 0.9919], ["O", "2a", 0.9237, 0.2389, 0.5072]], "relaxed_in": "r²SCAN", "starting_structure": "a calculated one from the Materials Project"}, "ground_state": {"method": "r²SCAN", "program": "dft", "energy_above_hull_meV_per_atom": 0, "magnetic_order": "antiferromagnetic"}, "notes_on_the_results": {"notes": ["At Ru the calculation gives a contact hyperfine field of size 49.1 T.", "By Löwdin's projections, Ru's d orbitals hold 5.98 electrons, and dxy + dx²−y² − (dxz + dyz)/2 − dz² is 0.00, with z along the axis of Vzz. These counts move charge from anions to cations, so they compare only between sites with like neighbours, and to about 0.03 electron. A positive imbalance makes Vzz more positive, but uneven p orbitals, which aren't counted, often outweigh it.", "The remaining notes are on the crystal's structure and ground state.", "Without a U, the gap in r²SCAN of a compound with moments on an open d shell can be several times too narrow.", "The ground state leaves out spin–orbit coupling, which is strong on Ru, and can change or remove the moments, and with them the order and any gap."]}, "run_times": {"this_property": ["r²SCAN single point with electric field gradients (40 atoms, 96 k-points, spin-polarised): 59 s on 16 vCPUs (AMD EPYC).", "r²SCAN single point (40 atoms, 96 k-points, spin-polarised): 92 s on 16 vCPUs (AMD EPYC).", "Together these used 40 vCPU-minutes."]}}